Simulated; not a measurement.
{"formula": "ZrSe2Cl12", "space_group": "Fdd2", "property": "spin–orbit splittings at the band edges", "method": {"name": "r²SCAN with spin–orbit coupling", "program": "dft", "known_error": "In our tests on 11 semiconductors with no atom heavier than tellurium, r²SCAN's split-off energies were typically 5% under the measured ones (in Carrier and Wei, arXiv:cond-mat/0403409), while its gaps are usually too narrow, and its spin splittings have had only one test against measurement (Sakano et al., arXiv:1205.3005)."}, "notes": ["The bands, and so the gap, were made self-consistent with spin–orbit coupling, with no atom moved.", "Coordinates of k are in the reciprocal axes of the conventional cell.", "The remaining notes are on the crystal's structure and ground state.", "In a crystal of molecules, the gap in r²SCAN+rVV10 was typically 35 to 45% narrower than by G₀W₀ in our tests."], "structure": {"cell": {"a": 11.595, "b": 12.659, "c": 21.571}, "sites": [["Zr", "8a", 0, 0, 0], ["Se", "16b", 0.0089, 0.2197, 0.5821], ["Cl", "16b", 0.1139, 0.1641, 0.5046], ["Cl", "16b", 0.118, 0.1593, 0.6569], ["Cl", "16b", 0.1187, 0.4065, 0.0801], ["Cl", "16b", 0.1215, 0.1609, 0.9998], ["Cl", "16b", 0.1208, 0.4175, 0.5819], ["Cl", "16b", 0.123, 0.1695, 0.1714]], "relaxed_in": "r²SCAN+rVV10", "starting_structure": "a measured one from the Crystallography Open Database"}, "values": {"r²SCAN_gap_without_the_coupling_eV": 3.22, "r²SCAN_gap_with_the_coupling_eV": 3.16, "valence_top_at": "Γ", "conduction_bottom_at": "near k = (0.63, 0.36, 0.05)", "valence_spin_splitting_meV": 0, "valence_spin_splitting_coefficient_α_eV_Å": "under 0.05", "conduction_spin_splitting_meV": 22, "conduction_spin_splitting_coefficient_α_eV_Å": 0.12}, "ground_state": {"method": "r²SCAN+rVV10", "program": "dft", "energy_above_hull_meV_per_atom": 0, "magnetic_order": "none"}, "notes_on_the_results": {"notes": ["Without the coupling, neither edge is a threefold level that lies clear of the other bands, so no split-off energy is given.", "Spins at the valence edge: the band's two branches lie within 1 meV of each other. Near Γ they have no splitting that is linear in k, or one with a coefficient under 0.05 eV Å. The fit gives about 0.006, which is too small to be resolved here.", "Spins at the conduction edge: the band's two branches lie 22 meV apart. The edge lies 0.166 Å⁻¹ from the zone-boundary point k = (0.5, 0.5, 0.5), where time reversal makes them meet, and 12 meV lower than the band there. Near that point they part by 2αk, with a linear coefficient α of 0.12 eV Å roughly along [0 3 2], 0.07 roughly along [3 2 −1], and next to nothing at right angles to both. The spins mix Rashba's pattern with a radial one. Their component along any one axis makes up at most 81% of their squared length, with each direction of k weighted by its splitting squared. But the spin–orbit field that splits the branches keeps less to one axis than the spins do, since they follow it more fully along some axes than along others. The field's share, which is the largest α² over the sum of α² along α's three principal axes, is 74%, and counts as the overall share. Rashba's pattern makes up 72% of the spins' squared length, with the same weights."]}, "run_times": {"this_property": ["r²SCAN single point (30 atoms, 16 k-points): 29 s on 4 vCPUs (Intel Xeon).", "r²SCAN single point (30 atoms, 63 k-points): 24 s on 16 vCPUs (Intel Xeon).", "r²SCAN single point with band energies, 3 runs (30 atoms, 16 k-points): from 21 s (bands at 15 k-points) to 64 s (bands at 42 k-points) on 16 vCPUs (Intel Xeon), summing to 2.1 min.", "r²SCAN+SOC single point with band energies (30 atoms, 16 k-points, with a search for the band edges over many further k-points): 1.9 min on 16 vCPUs (AMD EPYC).", "Together these used 72 vCPU-minutes."]}}